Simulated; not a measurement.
{"formula": "Ca3Zn3Al", "space_group": "Cmcm", "property": "optical response and colour of a metal", "method": {"name": "r²SCAN", "program": "dft", "known_error": "In our tests on 21 metals, its reflectance near 633 nm missed the measured one by 4 percentage points in the median, but by 19 to 28 in copper, TiN and AuAl₂, and in an earlier test by 38 in VN."}, "notes": ["The spectrum is that of independent particles, without local fields or spin–orbit coupling. The free electrons' damping isn't calculated, but taken as 0.1 eV. The transitions between bands are smeared by 0.1 eV, and their lifetimes, which would smooth peaks and dips, are left out.", "A reflectance is a flat surface's at normal incidence, and the colour is that of its mirror reflection in daylight. They and ε are means over polarisations. The film is free-standing and has that mean ε, and the sunlight is AM1.5G. The sphere is far smaller than the wavelength, and a value for a range is a mean over photon energy.", "The lowest plasmon is taken as the first energy at which ε₁ rises through zero with an ε₂ under 2, or under 5 if that zero is sharp. The strongest peak of energy loss can lie far higher. Over 8 eV ε₁ often grazes zero, so the plasmon can be many eV wide, and another zero could have counted. Its energy hasn't been tested against measurement."], "caution": "The crystal's structure or ground state is in some doubt; see the notes after the results.", "values": {"unscreened_plasma_energy_of_free_electrons_eV": 3.48, "least_unscreened_plasma_energy_over_polarisations_eV": 2.25, "polarisation_of_plasmon_and_onset": "along a", "lowest_plasmon_eV": 11.05, "interband_onset_eV": null, "reflectance_percent": {"450 nm": 59, "550 nm": 67, "633 nm": 70, "650 nm": 69}, "permittivity_at_633_nm": {"ε1": -13, "ε2": 15}, "interband_ε2": {"0.5 eV": 79, "0.75 eV": 57, "1 eV": 38, "1.25 eV": 28, "1.5 eV": 27, "2 eV": 14, "3 eV": 6.1, "5 eV": 4.6}, "plasmonic_quality_−ε1/ε2_at_633_nm": 0.88, "colour_CIELAB": {"L*": 86, "a*": 0, "b*": 6, "C*": 6}, "sunlight_absorbed_by_an_opaque_piece_percent": 32, "daylight_through_a_10_nm_film_percent": 34, "width_of_hyperbolic_range_eV": 0.0, "absorption_of_a_small_sphere_in_water_um2_per_um3": {"400 to 700 nm": 27, "700 to 1350 nm": 4.2}, "mean_interband_ε2_from_800_to_2500_nm": 43}, "structure": {"cell": {"a": 4.396, "b": 10.877, "c": 13.914}, "sites": [["Ca", "4c", 0, 0.0128, 0.25], ["Ca", "8f", 0, 0.2766, 0.6048], ["Zn", "4c", 0, 0.314, 0.25], ["Zn", "8f", 0, 0.4359, 0.089], ["Al", "4a", 0, 0, 0]], "relaxed_in": "r²SCAN", "starting_structure": "a guess, made by putting other elements into another crystal's structure, and relaxing or resizing it with learned potentials"}, "ground_state": {"method": "r²SCAN", "program": "dft", "energy_above_hull_meV_per_atom": 2, "magnetic_order": "none"}, "notes_on_the_results": {"notes": ["The free electrons' plasma energy is 3.48 eV (4.4 along a, 2.3 along b and 3.4 along c). The plasmon is given for light polarised along a, where the crystal conducts best. With the transitions between bands, the lowest plasmon lies at 11.05 eV, where that polarisation's ε₁ rises through zero and ε₂, with the free electrons' part, is 0.34.", "Up to 8 eV, the mean ε₂ of the transitions between bands has a local peak of 5.0 at 4.4 eV. For light polarised along a, the ε₂ of the transitions between bands is already over 1 at 0.3 eV, the lowest energy that is looked at, so no onset is given. A clear window, in which it stays under 1 just above the plasmon, is looked for only where the plasmon lies under 5 eV.", "At 633 nm, depending on the polarisation, it reflects 66% along a, 69% along b and 73% along c, a contrast of 6 points by the unrounded values.", "Between 0.5 and 5 eV, a small sphere of it in water absorbs with its most prominent peak at 3.72 eV, where its cross-section for each volume is 89 μm² per μm³ and ε is −3.3 + 3.5i for the polarisation that absorbs most. The sphere's plasmon needs ε₁ near −3.5 and a small ε₂.", "From 0.33 eV to 1.45 eV, ε₁ is negative for one polarisation and positive for another. But to count as hyperbolic it has to be larger in size than ε₂ in both, and no such range is 0.05 eV wide. Within that stretch it comes nearest at 0.78 eV, where ε is −50 + 44i along a, 15 + 38i along b and −34 + 87i along c.", "The remaining notes are on the crystal's structure and ground state.", "Learned potentials relaxed some other structures of this formula and put them higher, and DFT didn't calculate them, so one may still be lower."]}, "run_times": {"this_property": ["r²SCAN single point with independent-particle optics (14 atoms, 192 k-points, 123 empty bands, k·p interpolation between the k-points): 48 min on 4 vCPUs (AMD EPYC)."]}}